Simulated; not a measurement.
{"title": "an adsorbed IrF₄ taking F from the terrace, and leaving as IrF₅, on Ir(111) with 1 F on the cell's terrace", "sort": "a metal adatom's uptake of a ligand, and its desorption", "process": "chemical etching, by neutral molecules or atoms in a vacuum, with no ions, light or solvent", "equation": "*IrF₄ + *F → IrF₅(g)", "notation": "A star marks an atom or group that is bound to the metal, and (g) one molecule in the gas. The adatom is written with every ligand that touches it, whether or not that also touches the terrace.", "surface": "Ir(111), with one Ir adatom as *IrF₄, and 1 further F on the terrace in each cell (1.0 per nm²). A learned potential relaxed 240 arrangements, and DFT 3 of the lowest that have just those ligands on the adatom, a further F near it and a whole terrace. The lowest that kept those ligands and the terrace in DFT began the search for paths. But the energies count from a form that r²SCAN+rVV10 puts about 0.11 eV lower. It came from a later check, which compared the minima that DFT had already met with any new ones that a learned potential proposed and DFT relaxed, with the further F at any distance. Another may be lower still.", "series": [{"series": "A metal's adatom takes a ligand from the terrace and desorbs (the element that it takes: F; the atoms of that element that it already has: 4; its other ligands, which are O atoms: 0; the atoms of that element on the cell's terrace: 1)", "what_changes": "the metal and its face", "here": "Ir on Ir(111)"}, {"series": "A metal's adatom takes a ligand from the terrace and desorbs (the metal and its face: Ir on Ir(111); the element that it takes: F; its other ligands, which are O atoms: 0; the atoms of that element on the cell's terrace: 1)", "what_changes": "the atoms of that element that it already has", "here": 4}, {"series": "A metal's adatom takes a ligand from the terrace and desorbs (the metal and its face: Ir on Ir(111); the element that it takes: F; the atoms of that element that it already has: 4; its other ligands, which are O atoms: 0)", "what_changes": "the atoms of that element on the cell's terrace", "here": 1}], "method": {"slab": "The slab was cut from the bulk crystal, with 4 atomic layers. The lowest 2 are held at the bulk's places. For this record DFT relaxed all but the 32 held atoms of the slab's 70 (Ir₆₅F₅), in a periodic cell of 10.84 by 10.84 Å at 120° (1.02 nm²) that is 22.5 Å high.", "dft": "Plane-wave PAW DFT, with a cutoff of 570 eV (around which the plane waves fade out), a 3×3 mesh of k-points shifted from Γ by 0.5 and 0.5 of a step, Gaussian smearing of 0.2 eV and a dipole correction. Each gas is one molecule in a box, at the same cutoff. Structures were converged on r²SCAN+rVV10's own forces, to 0.03 eV/Å unless a doubt says otherwise, by our optimiser, in which a learned potential only chooses the next point. Each energy is then a single point with a search for lower electronic states, magnetic ones included. The values in rev-vdW-DF2 and RPBE are such single points on r²SCAN+rVV10's structures, and not those methods' own minima or saddles. RPBE has no dispersion term, so can put a state that dispersion binds, as it does a large adsorbed molecule, far too high.", "search": "Paths were searched with the potential PET-MAD (PET-MAD-S 1.6, learned from r²SCAN without spin), with D3(BJ) added. From 2 choices of reacting atoms it relaxed 110 poses with the bonds half made, tried to climb from 7 of them to saddles, and drove the bonds from 10 other starts, and found 10 paths, repeats included. The choices were of these sorts: with F pulled along the terrace; with F pulled off the terrace. One of the lowest paths was then tried in DFT. Each saddle has a negative curvature in DFT, and was followed down on both sides. A lower path, or another reaction altogether, may exist. Beside those counts, a second search from 23 new starts, with another learned potential, offered DFT no further path. A further search with the first potential set a terrace's F down all around the group, and pulled it in from 7 places where it came to rest. That gave no path, or none that looked clearly better, for DFT to follow.", "zero_point_terms": "They are harmonic, from the vibrations of 8 atoms at and around the reacting bonds, with all the others held.", "warnings": "The optimiser's points go through the program's interface for dynamics, which can warn of a trajectory's energy whenever the search jumps to an unrelated structure. A real change of electronic state at a given structure shows against its single point, and is then listed as a doubt."}, "known_errors": ["This sort of step hasn't been checked against measurements. In a related check of 14 measured bonds of H, O, Cl and I atoms to metals, r²SCAN+rVV10 overbound by a mean 12% (28% in the four with a halogen), where RPBE erred by 5%.", "In 25 such steps whose site and path were searched again, from other seeds and harder, the barrier moved by a mean 0.09 eV (16%). It fell by 0.1 to 0.2 eV in four, and rose by 0.1 to 0.5 eV in six. ", "Energies are electronic ones, extrapolated to no smearing, with no zero-point, thermal or entropy terms and no spin–orbit coupling. They hold for this slab and coverage, and the slab's size wasn't varied for this case.", "The adatom stands for one that a step edge, an ion or earlier etching has supplied, and the cost of making it isn't included. Real metals often etch through a thicker reacted layer, or as dimers and trimers, which weren't calculated.", "In tests on other adsorbates, a slab of six planes bound them more strongly than this one, by a mean 0.11 eV in r²SCAN+rVV10 (5% for CO)."], "doubts": ["The leaving molecule has an open shell, for which semilocal DFT without spin–orbit coupling is less sure. That bears only on the energies to the gas.", "Some of these results are doubtful; see the notes after them."], "reacting_bonds": {"mechanism_searched": "The adatom binds one more F, which may also stay bound to the terrace. The path ends at the adsorbed IrF₅, if that has a minimum, and the desorption is then given only as an energy.", "bonds_to_form": ["Ir65–F70"], "bonds_free_to_break_or_stay": ["Ir61–F70"]}, "outcome": "One saddle was found on the path. The step's largest rise is from the surface before the step to the products apart. Another ligand's bond also changes on the way, so the path isn't that of this uptake alone. The barrier counts from before a move of 3.4 Å to the path's start, whose own saddle wasn't located. At the path's end the new ligand is on 1 terrace atom.", "values": [{"quantity": "barrier, on a path with further reactions", "definition": "The energy of the saddle less that of the surface before the step. The path itself starts 0.39 eV above the latter, and no barrier between those two was calculated.", "eV": {"r²SCAN+rVV10": 0.86, "rev-vdW-DF2": 0.86, "RPBE": 1.15}, "agreement": "The slab's 2 methods with dispersion span 0.00 eV, or 0% of r²SCAN+rVV10's value.", "zero_point_term_to_add_eV": {"r²SCAN+rVV10": -0.02}}, {"quantity": "reverse barrier, with further reactions", "definition": "The energy of the saddle less that of the path's end. It isn't that of the equation as written, since other bonds have changed too (in the path's end, Ir65–F69 parted).", "eV": {"r²SCAN+rVV10": 0.47, "rev-vdW-DF2": 0.43, "RPBE": 0.35}, "agreement": "The slab's 2 methods with dispersion span 0.04 eV, or 9% of r²SCAN+rVV10's value.", "zero_point_term_to_add_eV": {"r²SCAN+rVV10": -0.01}}, {"quantity": "largest rise", "definition": "Each method's own largest rise from one state to a later one, between the reactants and the products, among the states that it calculated. In r²SCAN+rVV10 it's from the surface before the step to the products apart.", "eV": {"r²SCAN+rVV10": 4.31, "rev-vdW-DF2": 3.71, "RPBE": 2.33}, "agreement": "The slab's 2 methods with dispersion span 0.60 eV, or 14% of r²SCAN+rVV10's value.", "zero_point_term_to_add_eV": {"r²SCAN+rVV10": -0.02}}, {"quantity": "reaction energy", "definition": "The energy of the products apart less that of the surface before the step. It's negative where the step releases energy. The surface after was relaxed from this path's end, and may not be in its lowest form.", "eV": {"r²SCAN+rVV10": 4.31, "rev-vdW-DF2": 3.71, "RPBE": 2.33}, "agreement": "The slab's 2 methods with dispersion agree on the sign, and span 0.60 eV, or 14% of r²SCAN+rVV10's value. RPBE, without dispersion, has the same sign as r²SCAN+rVV10.", "zero_point_term_to_add_eV": {"r²SCAN+rVV10": -0.02}}, {"quantity": "reaction energy before anything leaves, with further reactions", "definition": "The energy of the path's end less that of the surface before the step. The path's end may not be the adsorbed product's lowest form. It isn't that of the equation as written, since other bonds have changed too (in the path's end, Ir65–F69 parted).", "eV": {"r²SCAN+rVV10": 0.39, "rev-vdW-DF2": 0.43, "RPBE": 0.8}, "agreement": "The slab's 2 methods with dispersion agree on the sign, and span 0.04 eV, or 10% of r²SCAN+rVV10's value. RPBE, without dispersion, has the same sign as r²SCAN+rVV10.", "zero_point_term_to_add_eV": {"r²SCAN+rVV10": -0.02}}, {"quantity": "desorption energy of what leaves, with further reactions", "definition": "The energy of the products apart less that of the path's end. It includes the surface's relaxation afterwards, and no barrier to it was searched for. The path's end may not be the adsorbed product's lowest form. It isn't that of the equation as written, since other bonds have changed too (in the path's end, Ir65–F69 parted).", "eV": {"r²SCAN+rVV10": 3.93, "rev-vdW-DF2": 3.27, "RPBE": 1.52}, "agreement": "The slab's 2 methods with dispersion agree on the sign, and span 0.66 eV, or 17% of r²SCAN+rVV10's value. RPBE, without dispersion, has the same sign as r²SCAN+rVV10.", "zero_point_term_to_add_eV": {"r²SCAN+rVV10": 0.0}}, {"quantity": "reaction energy to the lowest adsorbed product found", "definition": "The energy of the lowest adsorbed product of a separate search, to which no path was calculated, less that of the surface before the step. In it the adatom is on 2 terrace atoms, and has F at 1.90 Å (clear of the terrace), F at 1.97 Å (on 1 terrace atom), F at 1.97 Å (on 1 terrace atom), F at 2.01 Å (on 1 terrace atom) and F at 2.01 Å (on 1 terrace atom).", "eV": {"r²SCAN+rVV10": 0.23, "rev-vdW-DF2": 0.26, "RPBE": 0.42}, "agreement": "The slab's 2 methods with dispersion agree on the sign, and span 0.03 eV, or 13% of r²SCAN+rVV10's value. RPBE, without dispersion, has the same sign as r²SCAN+rVV10."}, {"quantity": "desorption energy from the lowest adsorbed product found", "definition": "The energy of the products apart less that of this adsorbed product. No barrier to it was searched for.", "eV": {"r²SCAN+rVV10": 4.09, "rev-vdW-DF2": 3.45, "RPBE": 1.91}, "agreement": "The slab's 2 methods with dispersion agree on the sign, and span 0.64 eV, or 16% of r²SCAN+rVV10's value. RPBE, without dispersion, has the same sign as r²SCAN+rVV10."}], "states": {"about": "All of these are r²SCAN+rVV10's, unless a key names another method. An atom's number is its place in the cell, and a bonded neighbour is any atom within about 1.3 times the sum of the covalent radii, which at a saddle can be a mere contact. Energies count from the surface before the step, with any arriving gas far away. An imaginary wavenumber is from DFT's curvature along a direction that the optimiser's model gave, so its size is a lower limit. Atoms' moments are Hirshfeld's. Where a molecule has no bound empty level, its LUMO is a state of its box. A d band's centre is taken from 10 eV below the Fermi level to 5 eV above. The dipole is the whole cell's, and is positive where its positive end is on top.", "in_order": [{"state": "the surface before the step", "is": "a minimum", "energy_eV": 0.0, "lengths_Å": {"Ir65–F70": 4.15, "Ir61–F70": 1.93}, "bonded_neighbours_Å": {"Ir61": "F70 1.93, 9 Ir at 2.68 to 2.75", "Ir65": "F68 1.88, F66 1.88, F67 1.99, F69 1.99, Ir52 2.52", "F70": "Ir61 1.93"}, "bader_charges_e": {"Ir61": 0.35, "Ir65": 1.54, "F70": -0.57}, "moments_muB": {"cell": 1.16, "Ir61": 0.0, "Ir65": 0.8, "F70": 0.0}, "work_function_eV": 6.27, "d_band_centres_from_the_fermi_level_eV": {"Ir61": -2.62, "Ir65": -1.98}, "dipole_e_Å": -0.35}, {"state": "the path's start", "is": "a minimum", "energy_eV": 0.39, "lengths_Å": {"Ir65–F70": 3.23, "Ir61–F70": 1.95}, "other_bonds_since_the_reactants": "Ir49–Ir65, Ir50–F67, Ir52–F66 and Ir54–F68 formed, and Ir49–F67 and Ir52–Ir65 parted"}, {"state": "the saddle", "is": "a saddle", "energy_eV": 0.86, "lengths_Å": {"Ir65–F70": 2.53, "Ir61–F70": 1.98}, "angles_deg": {"Ir61–F70–Ir65": 104}, "imaginary_wavenumber_per_cm": 179, "bonded_neighbours_Å": {"Ir61": "F70 1.98, 9 Ir at 2.65 to 2.78", "Ir65": "F68 1.89, F66 2.02, F67 2.02, Ir49 2.38", "F70": "Ir61 1.98"}, "bader_charges_e": {"Ir61": 0.31, "Ir65": 1.3, "F70": -0.59}, "work_function_eV": 6.13, "dipole_e_Å": -0.27, "other_bonds_since_the_reactants": "Ir49–Ir65, Ir50–F67 and Ir52–F66 formed, and Ir49–F67, Ir52–Ir65 and Ir65–F69 parted"}, {"state": "the path's end", "is": "a minimum", "energy_eV": 0.39, "lengths_Å": {"Ir65–F70": 2.03, "Ir61–F70": 2.23}, "bonded_neighbours_Å": {"Ir61": "F70 2.23, 9 Ir at 2.69 to 2.75", "Ir65": "F67 2.00, F68 2.00, F70 2.03, F66 2.03, Ir49 2.36", "F70": "Ir65 2.03, Ir61 2.23"}, "bader_charges_e": {"Ir61": 0.17, "Ir65": 1.29, "F70": -0.6}, "work_function_eV": 6.07, "dipole_e_Å": -0.24, "other_bonds_since_the_reactants": "Ir49–Ir65, Ir50–F67, Ir52–F66 and Ir53–F68 formed, and Ir49–F67, Ir52–Ir65 and Ir65–F69 parted"}, {"state": "the surface after the step", "is": "a minimum", "bonded_neighbours_Å": {"Ir61": "9 Ir at 2.68 to 2.71"}, "bader_charges_e": {"Ir61": -0.07}, "work_function_eV": 5.63, "dipole_e_Å": 0.01}, {"state": "the leaving gas", "is": "a molecule of IrF₅", "lengths_Å": {"Ir65–F70": 1.86}, "bonded_neighbours_Å": {"Ir65": "F68 1.84, F69 1.85, F67 1.85, F66 1.86, F70 1.86", "F70": "Ir65 1.86"}, "bader_charges_e": {"Ir65": 2.38, "F70": -0.45}, "moments_muB": {"molecule": 2.0, "Ir65": 1.27, "F67": 0.22, "F69": 0.22, "F70": 0.11}, "homo_lumo_gap_eV": {"r²SCAN+rVV10": 0.95}}]}, "structures": {"about": "Positions in Å of the reacting groups and the atoms that hold them, with the vacuum along +z. The minima and saddles are r²SCAN+rVV10's. The slab is periodic in its plane, so two bonded atoms may be printed a cell apart.", "the path's start": "Ir49 0.02 6.26 12.47; Ir50 -1.36 8.60 12.64; Ir52 1.39 3.90 12.61; Ir53 2.75 6.27 12.53; Ir54 1.39 8.61 12.61; Ir61 -2.79 6.26 12.58; Ir64 -1.36 3.91 12.63; Ir65 0.08 6.26 14.83; F66 1.36 4.73 14.78; F67 -1.13 7.89 14.73; F68 1.36 7.79 14.79; F69 -1.13 4.63 14.73; F70 -3.14 6.26 14.49", "the saddle": "Ir49 0.02 6.27 12.51; Ir50 -1.34 8.62 12.64; Ir52 1.37 3.92 12.64; Ir53 2.75 6.28 12.55; Ir54 1.39 8.63 12.55; Ir61 -2.75 6.26 12.59; Ir64 -1.38 3.88 12.59; Ir65 -0.04 6.24 14.89; F66 1.11 4.58 14.78; F67 -0.91 8.07 14.77; F68 1.58 7.18 15.15; F69 -1.33 4.09 14.56; F70 -2.55 6.21 14.56", "the path's end": "Ir49 0.01 6.28 12.47; Ir50 -1.35 8.64 12.61; Ir52 1.34 3.91 12.64; Ir53 2.73 6.29 12.61; Ir54 1.38 8.64 12.53; Ir61 -2.71 6.26 12.63; Ir64 -1.39 3.85 12.58; Ir65 0.04 6.33 14.83; F66 0.84 4.47 14.73; F67 -0.64 8.21 14.78; F68 2.00 6.67 14.79; F69 -1.58 3.55 14.49; F70 -1.98 6.10 14.73"}, "notes_on_the_results": {"doubts": ["By the path's end, Ir65–F69 parted too. The equation doesn't show that, and the energies include it."]}, "run_times": ["search for an adatom's site with the learned potential PET-MAD and D3(BJ), 2 runs (70 atoms): 669 to 791 s each on 16 vCPUs (AMD EPYC).", "r²SCAN+rVV10 relaxation, with the learned potential PET-MAD choosing the steps, 10 runs (64 to 70 atoms): 95 to 1,990 s each on 16 vCPUs (AMD EPYC, AMD EPYC 9755, Intel Xeon 6975P-C).", "r²SCAN+rVV10 single point, with a search for lower electronic states, 13 runs (64 to 70 atoms): 440 to 2,910 s each on 16 vCPUs (AMD EPYC, AMD EPYC 9755, Intel Xeon).", "r²SCAN+rVV10 relaxations of a molecule in the DFT code, from several shapes and spins (6 atoms): 830 s on 8 vCPUs (AMD EPYC).", "search for the step's paths with the learned potential PET-MAD and D3(BJ) (70 atoms): 2,742 s on 16 vCPUs (AMD EPYC).", "starts for a second search with the learned potential PET-MAD and D3(BJ) (70 atoms): 510 s on 8 vCPUs (AMD EPYC).", "searches for saddles and their ends with a learned potential, and not DFT (70 atoms): 77 s on one shared H100.", "single points on a second search's paths with the learned potential PET-MAD and D3(BJ) (70 atoms): 119 s on 4 vCPUs (AMD EPYC).", "r²SCAN+rVV10 search for saddles and their ends in the DFT code, with the learned potential PET-MAD choosing the steps (70 atoms): 1,054 s on 16 vCPUs (AMD EPYC).", "r²SCAN+rVV10 relaxation of a molecule in the DFT code, with the learned potential PET-MAD choosing the steps, 2 runs (6 atoms): 204 to 343 s each on 8 vCPUs (AMD EPYC, Intel Xeon).", "r²SCAN+rVV10 single point of a molecule in the DFT code, with a search for lower electronic states, 2 runs (6 atoms): 36 to 58 s each on 8 vCPUs (AMD EPYC).", "rev-vdW-DF2 single point of a molecule in the DFT code, with a search for lower electronic states (6 atoms): 64 s on 8 vCPUs (AMD EPYC).", "RPBE single point of a molecule in the DFT code, with a search for lower electronic states (6 atoms): 28 s on 8 vCPUs (AMD EPYC).", "rev-vdW-DF2 single point, with a search for lower electronic states, 2 runs (70 atoms): 635 to 734 s each on 16 vCPUs (AMD EPYC 9755).", "RPBE single point, with a search for lower electronic states, 2 runs (70 atoms): 641 to 698 s each on 16 vCPUs (AMD EPYC 9755).", "rev-vdW-DF2 single points on 3 structures in the DFT code, with a search for lower electronic states (70 atoms): 1,016 s on 16 vCPUs (AMD EPYC).", "RPBE single points on 3 structures in the DFT code, with a search for lower electronic states (70 atoms): 1,695 s on 16 vCPUs (Intel Xeon).", "r²SCAN+rVV10 force constants by finite differences in the DFT code, 4 runs (64 to 70 atoms): 597 to 6,747 s each on 16 vCPUs (AMD EPYC, AMD EPYC 9755, Intel Xeon).", "r²SCAN+rVV10 force constants by finite differences in the DFT code (6 atoms): 451 s on 8 vCPUs (AMD EPYC).", "search for paths from an adatom's other sides with the learned potential PET-MAD and D3(BJ) (70 atoms): 1,551 s on 16 vCPUs (AMD EPYC)."]}